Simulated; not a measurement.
{"formula": "V4WFe", "space_group": "P4/mmm", "property": "relaxed structure and formation energy", "method": {"name": "r²SCAN", "program": "dft", "known_error": "On magnetic metals in our tests, it missed measured formation enthalpies by 0.08 eV per atom and volumes by 2% on average. Its competing phases and elements may have used any of our builds. Put on one zero, their energies agreed within 0.13 meV per atom in nine of ten, but about one magnetic run in fifty ended in another state."}, "notes": ["A learned potential took the relaxation's first steps, and DFT finished it. No distortion of lower symmetry was looked for, except any that an order of spins or orbitals brings, so the crystal may be unstable against one.", "The values with spin–orbit coupling rest on a further run, with no atom moved and the spins started along c. All the others leave it out.", "The hull is built from a list of measured and predicted phases of these elements, in the same method. Most of those were relaxed by a learned potential and then loosely by DFT, which in a few left the potential's cell as it was.", "In our tests the cohesive energies of 22 transition metals missed by 0.4 eV per atom on average, and a compound carries its elements' errors in proportion.", "The states at the Fermi level are averaged over about 0.1 eV.", "A label such as V1 counts that element's sites, in the structure's order.", "The formation energy is relative to bcc V, bcc W and ferromagnetic bcc Fe.", "Our list of phases has no other structure of this formula, so none was compared.", "r²SCAN puts the magnetic metals Cr, Fe and Co too low in energy beside many of their compounds, so one that has been made can seem unstable, most of all where that element is among its competing phases. In our tests, the formation energies of CoSb, Co₂P, Zr₂Co, HfCo₂, FeGe, FeSi and Cr₃Si lay about 0.1 to 0.2 eV per atom above measured ones, but those of Pt's alloys with Cr or Fe (CrPt₃, FePt, FePt₃ and Fe₃Pt) lay about as far below.", "r²SCAN can give a metal moments that are too large, or that the real one lacks, and can choose the wrong order."], "values": {"formation_energy_eV_per_atom": -0.079, "energy_above_hull_meV_per_atom": 5, "cohesive_energy_eV_per_atom": 5.3, "band_gap_eV": 0.0, "states_at_fermi_level_per_eV_per_atom": 0.69, "unenhanced_sommerfeld_coefficient_mJ_per_K2_per_mol_of_atoms": 1.64, "density_g_per_cm3": 9.14, "volume_Å3_per_atom": 13.43, "magnetic_order": "antiferromagnetic", "kind_of_order_is_decided_in_this_method": true, "net_moment_μB_per_formula_unit": 0.0, "formation_energy_with_spin_orbit_eV_per_atom": -0.076, "band_gap_with_spin_orbit_eV": 0.0, "states_at_fermi_level_with_spin_orbit_per_eV_per_atom": 0.69, "dimensions_of_bonding": 3, "is_polar": false, "nearest_neighbours_Å": {"V–Fe": 2.56, "V–V": 2.59, "V–W": 2.63}, "neighbours": {"V1": "4 Fe at 2.56 Å, 9 V (4 at 2.59, 1 at 2.87 and 4 at 3.00 Å) and 1 W at 3.04 Å", "V2": "9 V (4 at 2.59, 4 at 3.00 and 1 at 3.10 Å), 4 W at 2.63 Å and 1 Fe at 2.93 Å", "W": "10 V (8 at 2.63 and 2 at 3.04 Å) and 4 W at 3.00 Å", "Fe": "10 V (8 at 2.56 and 2 at 2.93 Å) and 4 Fe at 3.00 Å"}, "lowest_mixture_of_other_formulas": [{"formula": "V3Fe", "space_group": "P4/mmm", "share_of_atoms": 0.667, "formation_energy_eV_per_atom": -0.085, "structure_is_by_analogy": true}, {"formula": "VW", "space_group": "Imma", "share_of_atoms": 0.333, "formation_energy_eV_per_atom": -0.083, "structure_is_from": "OQMD"}], "energy_above_that_mixture_meV_per_atom": 5}, "structure": {"cell": {"a": 3.001, "c": 8.952}, "sites": [["V", "2g", 0, 0, 0.34], ["V", "2h", 0.5, 0.5, 0.1731], ["W", "1a", 0, 0, 0], ["Fe", "1d", 0.5, 0.5, 0.5]], "relaxed_in": "r²SCAN", "before_relaxation": {"source": "a calculated one from the Alexandria database", "space_group": "P4/mmm", "cell": {"a": 2.982, "c": 8.967}, "sites": [["V", "2g", 0, 0, 0.3422], ["V", "2h", 0.5, 0.5, 0.1755], ["W", "1a", 0, 0, 0], ["Fe", "1d", 0.5, 0.5, 0.5]]}}, "run_times": {"relaxation_and_ground_state": ["The learned potential PET-OMat, first guess at the structure, which DFT may not use (6 atoms): 8 s on 4 vCPUs (AMD EPYC).", "r²SCAN single point, 3 runs (6 atoms, spin-polarised): from 17 s (128 k-points) to 39 s (400 k-points, light settings) on 4 vCPUs (AMD EPYC), summing to 88 s.", "r²SCAN relaxation, 2 runs (spin-polarised, 6 steps): 10 s (6 atoms, 486 k-points) and 19 s (12 atoms, 324 k-points) on 16 vCPUs (AMD EPYC).", "r²SCAN single point, 33 runs: from 7 s (6 atoms, 392 k-points, light settings) to 52 s (12 atoms, 200 k-points, spin-polarised, light settings) on 4 vCPUs (AMD EPYC), summing to 14 min.", "r²SCAN single point, 5 runs (12 atoms, spin-polarised): from 11 s (200 k-points, light settings) to 19 s (576 k-points) on 16 vCPUs (AMD EPYC), summing to 70 s.", "r²SCAN single point with band energies (12 atoms, 576 k-points, bands at 155 k-points, spin-polarised): 34 s on 16 vCPUs (AMD EPYC).", "r²SCAN single point with density of states (12 atoms, 162 k-points, 1,296-point k-mesh for the density of states, spin-polarised): 20 s on 16 vCPUs (AMD EPYC).", "r²SCAN+SOC single point with density of states (12 atoms, 162 k-points, 1,296-point k-mesh for the density of states): 46 s on 16 vCPUs (AMD EPYC).", "Together these used 1.9 vCPU-hours."]}}